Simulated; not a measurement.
{"formula": "ZrNb4S8", "space_group": "P6_3/mmc", "property": "relaxed structure and formation energy", "method": {"name": "r²SCAN", "program": "dft", "known_error": "On compounds other than oxides and halides in our tests, it missed measured formation enthalpies by 0.06 eV per atom and volumes by 1.6% on average. Its competing phases and elements may have used any of our builds. Put on one zero, their energies agreed within 0.13 meV per atom in nine of ten, but about one magnetic run in fifty ended in another state."}, "notes": ["A learned potential took the relaxation's first steps, and DFT finished it. No distortion of lower symmetry was looked for, except any that an order of spins or orbitals brings, so the crystal may be unstable against one.", "The hull is built from a list of measured and predicted phases of these elements, in the same method. Most of those were relaxed by a learned potential and then loosely by DFT, which in a few left the potential's cell as it was.", "In our tests the cohesive energies of 22 transition metals missed by 0.4 eV per atom on average, and a compound carries its elements' errors in proportion.", "A label such as Nb1 counts that element's sites, in the structure's order.", "The formation energy is relative to ω-Zr (lower in r²SCAN than its usual form), bcc Nb and orthorhombic S₈.", "Our list of phases has no other structure of this formula, so none was compared."], "caution": "Some of these results are doubtful; see the notes after them.", "structure": {"cell": {"a": 6.702, "c": 12.889}, "sites": [["Zr", "2a", 0, 0, 0], ["Nb", "2b", 0, 0, 0.25], ["Nb", "6h", 0.4943, 0.9886, 0.25], ["S", "4f", "1/3", "2/3", 0.1262], ["S", "12k", 0.1684, 0.3368, 0.6281]], "relaxed_in": "r²SCAN", "before_relaxation": {"source": "a guess, made by putting other elements into another crystal's structure, and relaxing or resizing it with learned potentials", "space_group": "P6_3/mmc", "cell": {"a": 6.713, "c": 12.979}, "sites": [["Zr", "2a", 0, 0, 0], ["Nb", "2b", 0, 0, 0.25], ["Nb", "6h", 0.4936, 0.9872, 0.25], ["S", "4f", "1/3", "2/3", 0.1275], ["S", "12k", 0.1678, 0.3356, 0.6291]]}}, "values": {"formation_energy_eV_per_atom": -1.467, "energy_above_hull_meV_per_atom": 0, "cohesive_energy_eV_per_atom": 5.7, "band_gap_eV": 0.0, "states_at_fermi_level_per_eV_per_atom": 0.05, "unenhanced_sommerfeld_coefficient_mJ_per_K2_per_mol_of_atoms": 0.12, "density_g_per_cm3": 4.76, "volume_Å3_per_atom": 19.29, "magnetic_order": "none", "dimensions_of_bonding": 3, "is_polar": false, "nearest_neighbours_Å": {"Nb–S": 2.46, "Zr–S": 2.56}, "neighbours": {"Zr": "6 S at 2.56 Å and 2 Nb at 3.22 Å [ZrS₆ octahedron, angles 83 to 97°]", "Nb1": "6 S at 2.51 Å, 2 Zr at 3.22 Å and 6 Nb at 3.35 Å [NbS₆ trigonal prism]", "Nb2": "6 S (2 at 2.46 and 4 at 2.51 Å) and 6 Nb (2 at 3.24, 2 at 3.35 and 2 at 3.47 Å) [NbS₆ trigonal prism]", "S1": "3 Nb at 2.46 Å", "S2": "3 Nb at 2.51 Å and 1 Zr at 2.56 Å"}, "lowest_mixture_of_other_formulas": [{"formula": "Nb2S3", "space_group": "P6_322", "share_of_atoms": 0.769, "formation_energy_eV_per_atom": -1.341, "structure_is_from": "our own calculations"}, {"formula": "ZrS2", "space_group": "P-3m1", "share_of_atoms": 0.231, "formation_energy_eV_per_atom": -1.793, "structure_is_from": "the Materials Project"}], "energy_above_that_mixture_meV_per_atom": -21}, "notes_on_the_results": {"notes": ["The states at the Fermi level are averaged over about 0.1 eV. Its bands overlap so little that this average may be what gives it most of them, so they and the Sommerfeld coefficient are only rough.", "Through its 6 S, Zr shares faces with 2 Nb, and corners with 12 Nb. Through its 6 S, Nb1 shares faces with 2 Zr, and edges with 6 Nb. Through its 6 S, Nb2 shares edges with 6 Nb, and corners with 4 Zr.", "The relaxed crystal is itself among the listed phases, one built by analogy with a form of TiNb₄S₈.", "No lower state came from starting with parallel spins.", "It has no gap, as the valence and conduction bands overlap, by at least 0.07 eV.", "Its bands, in r²SCAN, touch or overlap only slightly, and that functional can close a real gap."]}, "run_times": {"relaxation_and_ground_state": ["The learned potential PET-MAD, first guess at the structure, which DFT may not use (26 atoms): 10 s on 4 vCPUs (AMD EPYC).", "r²SCAN single point, 2 runs (26 atoms): 18 s (81 k-points, light settings) and 29 s (32 k-points, spin-polarised) on 4 vCPUs (AMD EPYC).", "r²SCAN single point, 3 runs (26 atoms): from 9 s (81 k-points, spin-polarised, light settings) to 12 s (256 k-points) on 16 vCPUs (AMD EPYC), summing to 32 s.", "r²SCAN relaxation (26 atoms, 108 k-points, 5 steps): 9 s on 16 vCPUs (AMD EPYC).", "r²SCAN single point with band energies, 3 runs (26 atoms, 108 k-points): from 13 s (bands at 18 k-points) to 26 s (bands at 147 k-points) on 16 vCPUs (AMD EPYC), summing to 55 s.", "Together these used 29 vCPU-minutes."]}}